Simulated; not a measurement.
{"formula": "Ca2Ge", "space_group": "Pnma", "property": "relaxed structure and ground state", "method": {"name": "B3LYP", "program": "dft", "in_general": "The crystal is relaxed with density functional theory in a plane-wave PAW code, using B3LYP, a hybrid functional that was fitted to molecules, with a fifth of exact exchange, with spin. DFT starts from a learned potential's guess (PET-MAD or PET-OMat) where that lies near the starting structure, and from the starting structure too where the guess goes far. A few collinear magnetic orders are tried wherever a moment survives, and the relaxation keeps the starting symmetry unless such an order lowers it. All this is at 0 K, for perfectly ordered crystals, without zero-point energy, spin–orbit coupling, a Hubbard U or long-range dispersion forces. Here r²SCAN relaxes each crystal first and searches its magnetic orders. B3LYP then relaxes it again on a coarser k-mesh, and its energy is corrected to the usual mesh by the change that r²SCAN shows between the two. In HSE06, where we tested it, that leaves an error of about 2 meV per atom in an insulator, and up to 20 in a metal. Where both functionals give a crystal no moments and a gap of over 0.15 eV, and r²SCAN shows that the coarser mesh displaces its structure, that is corrected in the same way.", "caveats": ["This is the usual orthorhombic Ca₂Ge. A hexagonal structure has also been reported, whose bonds are implausible."]}, "values": {"volume_Å3_per_atom": 28.67, "density_g_per_cm3": 2.95, "formation_energy_eV_per_atom": -0.739, "band_gap_eV": 1.35, "least_direct_gap_eV": 1.35, "magnetic_order": "none"}, "structure": {"cell": {"a": 7.793, "b": 4.856, "c": 9.091}, "sites": [["Ca", "4c", 0.0192, 0.25, 0.1725], ["Ca", "4c", 0.1492, 0.25, 0.5749], ["Ge", "4c", 0.2539, 0.25, 0.8955]], "relaxed_in": "B3LYP", "starting_structure": "a calculated one from the Materials Project", "before_relaxation": {"space_group": "Pnma", "cell": {"a": 7.649, "b": 4.851, "c": 9.014}, "sites": [["Ca", "4c", 0.0182, 0.25, 0.1783], ["Ca", "4c", 0.1544, 0.25, 0.5762], ["Ge", "4c", 0.2535, 0.25, 0.8978]]}}, "notes_on_the_results": {"notes": ["Relaxed Ca₂Ge: space group Pnma, 12 atoms in the primitive cell, 28.67 Å³ per atom, 2.95 g/cm³", "Neighbours: Ca1 has 5 Ge (1 at 3.11, 2 at 3.29 and 2 at 3.62 Å) and 6 Ca (2 at 3.59, 3 at 3.66 and 1 at 3.80 Å). Ca2 has 4 Ge (2 at 3.02, 1 at 3.03 and 1 at 3.09 Å) and 8 Ca at 3.59 to 3.80 Å. Ge has 9 Ca at 3.02 to 3.62 Å.", "Formation energy: −0.739 eV per atom, from fcc Ca (space group Fm-3m) and Ge (space group Fd-3m).", "Magnetism: no moments.", "r²SCAN had relaxed the crystal to 27.79 Å³ per atom.", "Band gap (B3LYP): 1.35 eV, direct, at Γ. On this structure r²SCAN's gap is 0.70 eV, and direct."]}, "run_times": {"this_calculation": ["r²SCAN single point, 4 runs (12 atoms): from 11 s (45 k-points) to 19 s (128 k-points) on 4 vCPUs (Intel Xeon), summing to 65 s.", "r²SCAN relaxation (12 atoms, 60 k-points, 5 steps): 12 s on 16 vCPUs (Intel Xeon).", "B3LYP relaxation (12 atoms, 45 k-points, 5 steps): 2.6 min on 16 vCPUs (AMD EPYC).", "r²SCAN single point with band energies (12 atoms, 72 k-points, bands at 87 k-points): 12 s on 16 vCPUs (AMD EPYC).", "r²SCAN single point with band energies (12 atoms, 72 k-points, bands at 4 k-points): 12 s on 4 vCPUs (Intel Xeon).", "B3LYP single point (12 atoms, 54 k-points): 32 s on 16 vCPUs (Intel Xeon).", "B3LYP single point with band energies (12 atoms, 54 k-points, bands at 3 k-points): 47 s on 16 vCPUs (Intel Xeon).", "Together these used 75 vCPU-minutes."]}}